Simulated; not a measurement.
{"formula": "LaPd6Al4", "space_group": "P-6m2", "property": "plasma frequency and Fermi velocity", "method": {"name": "r²SCAN", "program": "The DFT code and BoltzTraP2 26.3.1", "known_error": "In our tests on 28 metals, its plasma frequencies missed the measured ones by 13% in the median and were mostly too high, most of all in the magnets Fe and FeSn, at 1.7 and 2.6 times the measured."}, "notes": ["BoltzTraP2 interpolated the bands from 252 irreducible k-points. The sums over the Fermi surface are at 300 K, without spin–orbit coupling. The plasma frequency is Drude's, unscreened. All electrons are taken to have one mean free path λ, which isn't calculated. Correlations that make electrons heavier are left out."], "values": {"plasma_frequency_eV": 4.05, "rms_fermi_velocity_1e5_m_per_s": 4.59, "resistivity_times_mean_free_path_1e-16_ohm_m2": 15.0, "lowest_plasma_frequency_eV": 3.76, "highest_plasma_frequency_eV": 4.57, "resistivity_times_mean_free_path_along_best_axis_1e-16_ohm_m2": 11.5, "resistivity_times_mean_free_path_along_worst_axis_1e-16_ohm_m2": 17.7}, "structure": {"cell": {"a": 7.295, "c": 3.952}, "sites": [["La", "1a", 0, 0, 0], ["Pd", "3j", 0.5324, 0.4676, 0], ["Pd", "3k", 0.2006, 0.7994, 0.5], ["Al", "1c", "1/3", "2/3", 0], ["Al", "3k", 0.7958, 0.2042, 0.5]], "relaxed_in": "r²SCAN", "starting_structure": "a calculated one from the Alexandria database"}, "ground_state": {"method": "r²SCAN", "program": "dft", "energy_above_hull_meV_per_atom": 28, "magnetic_order": "none"}, "notes_on_the_results": {"notes": ["The plasma frequency is 3.76 eV in the ab plane and 4.57 along c, with a root mean square of 4.05. On their own k-mesh, these sums have 0.49 states per eV and atom at the Fermi level.", "The resistivity times λ is 17.7 × 10⁻¹⁶ Ω m² in the ab plane and 11.5 along c, with a harmonic mean of 15.0."]}, "run_times": {"this_property": ["r²SCAN single point with band energies (11 atoms, 360 k-points, bands at 56 k-points): 33 s on 4 vCPUs (AMD EPYC).", "r²SCAN single point with band energies, 4 runs (11 atoms, 360 k-points): from 16 s (bands at 108 k-points) to 22 s (bands at 320 k-points) on 16 vCPUs (AMD EPYC), summing to 76 s.", "BoltzTraP2, band interpolation and Boltzmann transport, 3 runs (11 atoms, 5 bands): from 4 s (56 irreducible k-points) to 5 s (252 irreducible k-points) on 4 vCPUs (AMD EPYC), summing to 13 s.", "Together these used 23 vCPU-minutes."]}}